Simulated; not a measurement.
{"formula": "BiTeCl", "space_group": "P6_3mc", "property": "relaxed structure and ground state", "method": {"name": "rev-vdW-DF2", "program": "VASP 6.6.1", "in_general": "The crystal is relaxed with density functional theory in VASP, a plane-wave PAW code, using rev-vdW-DF2, a nonlocal van der Waals functional, with spin. DFT starts from a learned potential's guess (PET-MAD or PET-OMat) where that lies near the starting structure, and from the starting structure too where the guess goes far. A few collinear magnetic orders are tried wherever a moment survives, and the relaxation keeps the starting symmetry unless such an order lowers it. All this is at 0 K, for perfectly ordered crystals, without zero-point energy, spin–orbit coupling or a Hubbard U. VASP gives the energies, forces and stresses, and our own optimiser moves the atoms and the cell, with the stress corrected for the finite cutoff.", "caveats": ["Spin–orbit coupling, which is left out, may narrow or close this gap. In our tests on 266 insulators with bismuth, pooled over methods from PBE and r²SCAN to hybrids and G₀W₀, it took 0.45 eV off the gap in the median, and up to 1.7."]}, "structure": {"cell": {"a": 4.27, "c": 12.58}, "sites": [["Bi", "2b", "1/3", "2/3", 0], ["Te", "2b", "1/3", "2/3", 0.3598], ["Cl", "2a", 0, 0, 0.1348]], "relaxed_in": "rev-vdW-DF2", "starting_structure": "a calculated one from the Materials Project", "before_relaxation": {"space_group": "P6_3mc", "cell": {"a": 4.284, "c": 13.09}, "sites": [["Bi", "2b", "1/3", "2/3", 0], ["Te", "2b", "1/3", "2/3", 0.3668], ["Cl", "2a", 0, 0, 0.126]]}}, "values": {"volume_Å3_per_atom": 33.1, "density_g_per_cm3": 6.22, "formation_energy_eV_per_atom": -0.652, "band_gap_eV": 1.14, "least_direct_gap_eV": 1.17, "magnetic_order": "none"}, "notes_on_the_results": {"notes": ["Relaxed BiTeCl: space group P6_3mc, 6 atoms in the primitive cell, 33.10 Å³ per atom, 6.22 g/cm³", "Neighbours: Bi has 3 Cl at 2.99 Å and 3 Te at 3.03 Å. Te has 3 Bi at 3.03 Å. Cl has 3 Bi at 2.99 Å.", "The strongest bonds, judged by their lengths, form layers, and the shortest contact between those is Te–Cl at 3.75 Å.", "Formation energy: −0.652 eV per atom, from rhombohedral Bi (space group R-3m), trigonal Te (space group P3_121) and Cl₂ molecules.", "Magnetism: no moments survive from a start with parallel spins.", "Band gap (rev-vdW-DF2): 1.14 eV, indirect, from a point near k = (0.03, 0.03, 0) to Γ. At their nearest, the two edges' k-points lie 0.09 Å⁻¹ apart. The least direct gap is 1.17 eV, at Γ. Spin–orbit coupling, which is left out, may narrow or close this gap. In our tests on 266 insulators with bismuth, pooled over methods from PBE and r²SCAN to hybrids and G₀W₀, it took 0.45 eV off the gap in the median, and up to 1.7. Here k is in the reciprocal axes of the conventional cell."]}, "run_times": {"this_calculation": ["VASP, rev-vdW-DF2 single point (6 atoms, 50 k-points, spin-polarised, light settings): 43 s on 16 vCPUs (AMD EPYC).", "The learned potential PET-OMat, finite-difference Hessian to precondition DFT's relaxation, 2 runs (6 atoms): 7 to 11 s each on 4 vCPUs (AMD EPYC).", "VASP, rev-vdW-DF2 relaxation, 2 runs (6 atoms): 2.5 min (147 k-points, 4 steps) and 3.5 min (50 k-points, 5 steps) on 16 vCPUs (AMD EPYC).", "VASP, rev-vdW-DF2 single point with band energies, 3 runs (6 atoms, 54 k-points): from 30 s (bands at 14 k-points) to 54 s (bands at 79 k-points) on 16 vCPUs (AMD EPYC), summing to 2.3 min.", "Together these used 2.4 vCPU-hours."]}}